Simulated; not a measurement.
{"formula": "YTaO4", "space_group": "P2/c", "property": "point defect", "of": {"defect": "interstitial Y"}, "method": {"name": "HSE06 supercell at one k-point, with the atoms held where r²SCAN left them after a search in PBEsol, and corrected for its size", "program": "VASP 6.6.1, with our DFT code for the band gap and the permittivities, and pydefect 0.10.1 for the correction", "known_error": "This sort of defect wasn't checked systematically, but donors' levels deeper than 0.1 eV were 0.3 eV from measured ones on average, and anion vacancies' 0.5 eV."}, "notes": ["Charges from +3 to −1 were calculated, in a supercell of 72 atoms whose images lie 9.5 Å apart. There, at one mean-value k-point, away from Γ, VASP relaxed 14 defect structures with PBEsol, and then, with r²SCAN, the best at each charge that the defect held. A relaxation stops, often at its first step in the second functional, once it is predicted to gain under 4 meV more in the first or 8 meV in the second, and that gain is counted. One that runs out of steps may have up to 50 meV left. The size correction (after Kumagai and Oba) uses a static permittivity of 13 to 21 by axis.", "Each charge's spin was chosen in PBEsol, at a k-point that splits degenerate levels, so a higher one may be the true one. Only its likeliest places were calculated, so a lower one may have been missed. Only the nearest neighbours are listed, so longer bonds may be left out.", "In such a compound of Ta, HSE06's gap may be too wide as well as too narrow, and the levels' depths err with it.", "The remaining notes are on the crystal's structure and ground state.", "In a wide-gap oxide of Ti, V, Nb, Ta, Mo or W, the gap in r²SCAN is typically 0 to 15% below the measured edge of absorption, by our tests."], "values": {"host_band_gap_eV": 5.67, "stable_charges": [3, 2, 1, 0, -1], "transition_levels": [{"charges": "+3/+2", "above_valence_band_eV": 3.75, "below_conduction_band_eV": 1.92}, {"charges": "+2/+1", "above_valence_band_eV": 4.2, "below_conduction_band_eV": 1.48}, {"charges": "+1/0", "above_valence_band_eV": 4.78, "below_conduction_band_eV": 0.89}, {"charges": "0/-1", "above_valence_band_eV": 5.09, "below_conduction_band_eV": 0.58}]}, "structure": {"cell": {"a": 5.115, "b": 5.459, "c": 5.305, "beta": 96.46}, "sites": [["Y", "2e", 0, 0.234, 0.25], ["Ta", "2f", 0.5, 0.6947, 0.25], ["O", "4g", 0.2512, 0.0841, 0.5994], ["O", "4g", 0.2683, 0.4367, 0.9925]], "relaxed_in": "r²SCAN", "starting_structure": "a measured one from the Crystallography Open Database"}, "ground_state": {"method": "r²SCAN", "program": "our DFT code", "energy_above_hull_meV_per_atom": 0, "magnetic_order": "none"}, "notes_on_the_results": {"notes": ["VASP then ran HSE06 on five of the defect's structures and on the perfect cell, with the atoms held. Those are the states that were stable in r²SCAN or might become so, and the hybrid hasn't tested any other charge. The valence-band top is the perfect cell's highest level, moved by r²SCAN's step from its k-point to the true top, and the gap of 5.7 eV is HSE06's by our DFT code. These values leave out spin–orbit coupling, which narrows the ground state's gap by 0.03 eV.", "As the Fermi level rises through the gap, the defect's charge goes from +3 to +2, then +1, then 0, then −1. (+3/+2) lies 3.75 eV above the valence-band top and 1.92 eV below the conduction-band bottom. (+2/+1) lies 4.20 eV above the valence-band top and 1.48 eV below the conduction-band bottom. (+1/0) lies 4.78 eV above the valence-band top and 0.89 eV below the conduction-band bottom. (0/−1) lies 5.09 eV above the valence-band top and 0.58 eV below the conduction-band bottom.", "Counting from the valence-band top, the study from r²SCAN's energies, in the same gap, has (+3/+2) at 3.61 eV; (+2/+1) at 4.12 eV; (+1/0) at 4.67 eV; (0/−1) at 5.00 eV.", "At a charge of +3, it has 6 O at 2.11 to 2.27 Å. At a charge of +2, with one unpaired electron and 72% of the atoms' spin on one Y and two Ta, it has 8 O at 2.18 to 2.60 Å. At a charge of +1, it has 8 O at 2.22 to 2.57 Å. At a charge of 0, with one unpaired electron and 63% of the atoms' spin on one Ta and one Y, it has 8 O at 2.26 to 2.57 Å. At a charge of −1, it has 8 O at 2.28 to 2.64 Å."]}, "run_times": {"this_property": ["Our DFT code, r²SCAN single point (12 atoms, 72 k-points): 7 s on 4 vCPUs (AMD EPYC).", "Our DFT code, HSE06 single point with band energies (12 atoms, 40 k-points, bands at 4 k-points): 84 s on 16 vCPUs (Intel Xeon).", "Our DFT code, r²SCAN single point with band energies (12 atoms, 126 k-points, bands at 4 k-points): 8 s on 4 vCPUs (AMD EPYC).", "Our DFT code, r²SCAN DFPT Γ-point phonons, permittivity and Born charges with their ground state (12 atoms, 72 k-points, further k-points of its own for the field's response): 16 s on 16 vCPUs (AMD EPYC).", "pydefect, finite-size charge corrections, 20 runs: 2 to 3 s each on 4 vCPUs, summing to 47 s.", "Its runs, timed or not, include those on the perfect crystal, and the semilocal search for the defect's structures."]}}